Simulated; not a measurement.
{"formula": "Hg3VSe2F6", "space_group": "C2/m", "property": "orbital make-up of the electronic states", "method": {"name": "r²SCAN+U+rVV10 (U = 1 eV on V), with Löwdin's projections of the states", "program": "our DFT code", "known_error": "In our tests on eleven compounds of Cr to Ni, VASP's U, which acts on other orbitals than our DFT code's, gave the d states 1 to 9 points more of the valence edge, in one made the lowest empty state another band's, and moved the d states' centre up by up to 0.4 eV and the anion's p down by up to 0.6 in the five where those were compared, while another choice of orbitals often changes a share by 10 to 60% of itself."}, "notes": ["Our DFT code projects the states on free atoms' orbitals, made orthogonal by Löwdin's method, and our own script averages over energy, so counts and shares are approximate.", "A shell's centre is the mean energy of the middle 80% of its filled states, over all its element's atoms, and its marks are the means around their 10% and 90% points. Its count includes its share of the bonds, so a formally empty shell has one too.", "What a shell has below the lowest energy that is counted, as in the 2s bands of N, O and F, is left out, so its count can be short.", "Energies are from the valence-band top, and states are counted down to −12 eV, or −17 for Hg 5d. A shell may have gaps between its marks, so its centre is a mean and needn't be a level. Weight in a distant band can pull a mark far out, and the centre too.", "The U lowers the filled states of the shell that it acts on and raises the empty ones, so these figures depend on its size.", "The shares of the highest filled and the lowest empty state are means over any states that are degenerate with them. Those within 0.3 eV can differ, since a flatter band nearby can outweigh that state.", "The rest of the states lies in shells that aren't named, such as most elements' outer s, or in no orbital, as between the atoms. Most metals' empty p shells aren't projected on, so their neighbours' counts and shares take in part of that weight.", "These states are calculated without spin–orbit coupling, which would split Hg 5d and Se 4p.", "The remaining notes are on the crystal's structure and ground state.", "In our tests on five chlorides and bromides, the gap in r²SCAN with a U was up to 1.5 eV too narrow. We have tested no fluoride, whose gap may be several eV too narrow.", "r²SCAN+U+rVV10 can choose the wrong magnetic order, or give one to a crystal that really has none.", "A U can give moments to a compound with one d electron that really has none, as it does the metal SrVO₃, and VO₂, whose ions really pair.", "With a U, an order of the d orbitals can distort a crystal far more than it really does."], "caution": "The crystal's structure or ground state is in some doubt; see the notes after the results.", "values": {"filled_shells": {"Hg 5d": {"electrons_per_atom": 9.9, "centre_eV": -6.27, "lower_mark_eV": -7.2, "upper_mark_eV": -4.8}, "V 3d": {"electrons_per_atom": 2.7, "centre_eV": -4.0, "lower_mark_eV": -6.3, "upper_mark_eV": 0.0}, "Se 4p": {"electrons_per_atom": 4.6, "centre_eV": -2.79, "lower_mark_eV": -6.8, "upper_mark_eV": -1.7}, "F 2p": {"electrons_per_atom": 5.6, "centre_eV": -4.09, "lower_mark_eV": -5.9, "upper_mark_eV": -2.6}}, "shares_within_0.3_eV_of_the_valence_band_top_percent": {"V 3d": 68, "F 2p": 28, "Se 4p": 1, "the rest": 3}, "shares_within_0.3_eV_of_the_conduction_band_bottom_percent": {"V 3d": 78, "F 2p": 18, "Se 4p": 1, "the rest": 3}, "shares_of_the_highest_filled_state_percent": {"V 3d": 68, "F 2p": 29, "the rest": 2}, "shares_of_the_lowest_empty_state_percent": {"V 3d": 72, "F 2p": 14, "Se 4p": 4, "Hg 5d": 1, "the rest": 9}, "other_spins_edge_below_the_valence_band_top_eV": 1.5, "other_spins_edge_above_the_conduction_band_bottom_eV": 0.67, "top_and_bottom_have_opposite_spins": false}, "structure": {"cell": {"a": 12.341, "b": 7.207, "c": 4.651, "beta": 90.42}, "sites": [["Hg", "2a", 0, 0, 0], ["Hg", "4e", 0.25, 0.25, 0], ["V", "2d", 0, 0.5, 0.5], ["Se", "4i", 0.1666, 0, 0.6997], ["F", "4i", 0.3732, 0, 0.2751], ["F", "8j", 0.0604, 0.3146, 0.2806]], "relaxed_in": "r²SCAN+U+rVV10 (U = 1 eV on V)", "starting_structure": "a calculated one, made by putting other elements into a structure from the Materials Project or the Crystallography Open Database and relaxing it with the learned potential PET-OMat"}, "ground_state": {"method": "r²SCAN+U+rVV10", "program": "our DFT code", "energy_above_hull_meV_per_atom": 0, "magnetic_order": "ferromagnetic", "kind_of_order_is_decided_in_this_method": false}, "notes_on_the_results": {"notes": ["The remaining notes are on the crystal's structure and ground state.", "The crystal's relaxation moved far from the starting structure.", "The crystal's relaxation began in space group P-3m1 with 12 atoms in the primitive cell, and didn't keep that symmetry.", "The magnetic order is undecided, since the lowest states are too close to rank with confidence.", "The gap depends on the order: in r²SCAN+U+rVV10 and on the same k-points, another state, with opposed spins and no net moment, has a gap that is 0.07 eV wider.", "The electrons with a U may settle in several states, and this is the lowest that a search found in this cell."]}, "run_times": {"this_property": ["Our DFT code, r²SCAN+U+rVV10 single point with density of states (12 atoms, 96 k-points, 972-point k-mesh for the density of states, spin-polarised): 58 s on 16 vCPUs (AMD EPYC)."]}}